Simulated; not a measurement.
{"material": "amorphous Sn₅₉Al₂₅Ga₁₆ oxide", "family": "amorphous oxide semiconductors", "design": {"base": "Sn", "second": "Ga", "second_percent": 16, "third": "Al", "third_percent": 25, "fourth": null, "fourth_percent": 0}, "nominal_atomic_percent": {"Al": 8.94, "Ga": 5.72, "O": 64.22, "Sn": 21.11}, "method": "One cell of this glass, which learned potentials quenched from the melt and DFT then relaxed. One cell's values scatter about the glass's. Springs kept the hot anions from pairing. So fast a quench leaves more disorder than a real glass has, and the composition may really crystallise or unmix. VASP then calculated the cells in r²SCAN+rVV10 at one k-point, without spin. A cell counts as relaxed if no force is over 0.15 eV/Å. A learned potential proposes how the ions follow a strain or a field, and directions in which it slides are pinned. That can leave one cell's modulus a fifth too high. The moduli are Voigt's averages, an upper bound. Neighbours are counted within 1.32 times the cation's usual distance to its three nearest anions, and their means are over the cations. The mean bond length averages each kind of bond's median. The formation energy is from the elements' crystals and molecules, whose runs had their own cutoff and k-meshes, with no correction. The electrons' responses are plain r²SCAN's. ε∞ is from our DFT code, by perturbation theory on a 3×3×3 mesh, with the cells as VASP had relaxed them. The ions' part of κ is VASP's, with Born charges from a finite field at one k-point. The spectrum is VASP's, of independent electrons on a 3×3×3 mesh, with the empty bands raised by HSE06's shift. Tauc's line is fitted where α is 30,000 to 200,000 per cm, and no gap is given where it ends well below the cells' lowest transitions. The index is at 633 nm, from our DFT code's ε∞, with that spectrum's dispersion.", "check_against_measurements": {"summary": "Against measurements on dense films and bulk glasses of oxides and oxynitrides, this method's mean error, and its root-mean-square error in a change, were: density 1% low and 5% (45 cases); Young's modulus 18% low and 21% (29 cases); index 1% high and 3% (34 cases); dielectric constant κ 3% low and 37% (76 cases); Tauc gap 13% low and 23% (31 cases, and 1 with no value). Over amorphous materials of all sorts, they were 1% high and 2% for 50 bond lengths, and 1% high and 13% for 53 coordination numbers. No formation energy or thermal conductivity was compared. Those cases had ε∞ from VASP's finite field at one k-point, so the index and κ with our DFT code's ε∞ haven't been compared with measurements.", "properties": {"density": {"bar": "met", "least_change_taken_as_resolved": "12%"}, "Young's modulus": {"bar": "missed, with an error in a change of 21% (23% among films), against a bar of 11% and 64% for predicting no change", "least_change_taken_as_resolved": "26%"}, "refractive index": {"bar": "missed, with an error in a change of 4.1% among films, against a bar of 3.5% and 19% for predicting no change", "least_change_taken_as_resolved": "7%"}, "dielectric constant κ": {"bar": "missed, with an error in a change of 37% (45% among films), against a bar of 15% and 90% for predicting no change", "least_change_taken_as_resolved": "57%"}, "mean bond length": {"bar": "missed, with an error in a change of 2.7% among films, against a bar of 2% and 22% for predicting no change", "least_change_taken_as_resolved": "4%"}, "mean coordination number": {"bar": "missed, with an error in a change of 13% (15% among films), against a bar of 10% and 69% for predicting no change", "least_change_taken_as_resolved": "17%"}}}, "atoms_in_the_cell": {"Al": 8, "Ga": 6, "O": 63, "Sn": 21}, "density_g_per_cm3": 5.653, "youngs_modulus_gpa": 113.839, "mean_coordination": 5.314, "mean_bond_length_angstrom": 1.988, "formation_energy_ev_per_atom": -2.055, "static_dielectric_constant": 13.619, "refractive_index": 1.999, "bulk_modulus_gpa": 96.82, "shear_modulus_gpa": 43.649, "electronic_dielectric_constant": 3.844, "hse06_gap_between_levels_at_gamma_ev": 2.554, "failures": [], "structure_from_the_learned_potential": {"cubic_cell_side_angstrom": 10.692, "positions_angstrom": {"Al": [[1.218, 8.473, 1.673], [9.636, 5.538, 8.157], [3.536, 0.26, 1.693], [1.549, 10.466, 4.183], [4.035, 8.563, 4.944], [5.773, 1.826, 8.18], [0.96, 1.41, 1.831], [3.476, 3.688, 6.786]], "Ga": [[5.101, 8.62, 1.728], [5.127, 5.405, 0.119], [9.31, 8.574, 3.658], [8.246, 7.114, 6.333], [4.729, 3.434, 2.488], [8.969, 0.287, 8.811]], "O": [[8.564, 7.139, 4.448], [7.037, 0.271, 5.214], [6.899, 2.937, 6.42], [5.869, 6.305, 9.383], [7.865, 9.608, 2.914], [6.391, 3.13, 9.214], [1.851, 4.338, 6.563], [1.333, 8.362, 10.637], [3.119, 4.506, 2.36], [5.252, 5.103, 3.63], [4.584, 6.744, 1.271], [9.989, 3.214, 5.424], [3.158, 6.195, 7.968], [0.688, 5.282, 0.112], [7.641, 6.675, 0.972], [1.859, 6.907, 2.38], [1.528, 3.095, 9.382], [7.21, 0.871, 1.207], [0.641, 3.078, 1.438], [10.148, 8.553, 2.011], [3.845, 9.551, 0.625], [8.631, 9.427, 10.076], [4.7, 8.048, 3.422], [4.992, 10.477, 2.698], [7.167, 0.516, 8.297], [1.038, 4.453, 4.014], [5.226, 8.508, 6.201], [9.453, 4.037, 8.885], [0.634, 6.089, 8.206], [6.34, 8.624, 8.429], [4.181, 2.046, 1.337], [6.608, 6.286, 6.358], [5.016, 0.986, 9.737], [1.48, 1.461, 3.529], [8.4, 1.738, 3.593], [10.26, 0.559, 1.529], [8.616, 6.908, 8.501], [9.324, 0.822, 6.898], [6.121, 4.154, 1.209], [9.867, 5.507, 2.573], [7.893, 4.579, 4.017], [5.688, 2.534, 3.762], [5.061, 0.483, 7.084], [3.069, 10.011, 5.111], [1.371, 8.566, 7.076], [10.64, 9.643, 4.555], [3.67, 4.382, 10.225], [3.728, 8.591, 8.625], [10.626, 10.116, 8.531], [9.125, 5.477, 6.484], [9.111, 1.645, 10.028], [1.188, 0.726, 5.966], [3.195, 6.99, 5.126], [3.18, 2.37, 5.601], [3.972, 2.602, 8.084], [2.082, 9.83, 2.572], [8.675, 3.667, 0.883], [6.293, 8.902, 0.343], [0.326, 6.825, 5.158], [4.7, 4.824, 6.464], [2.167, 0.93, 0.615], [8.535, 8.936, 6.595], [2.574, 0.358, 8.619]], "Sn": [[6.66, 0.774, 3.248], [5.077, 6.866, 7.574], [9.843, 5.282, 4.615], [6.246, 4.459, 5.254], [8.807, 10.092, 1.228], [3.281, 2.154, 10.056], [6.66, 9.878, 6.796], [3.72, 6.3, 3.111], [1.762, 9.228, 8.998], [7.504, 7.643, 9.93], [7.302, 2.477, 0.063], [3.135, 0.649, 6.71], [7.929, 5.094, 2.052], [4.992, 9.708, 9.664], [1.217, 2.779, 5.114], [8.394, 1.934, 5.536], [1.104, 4.986, 2.064], [10.468, 9.859, 6.547], [10.359, 3.271, 10.38], [2.011, 5.12, 9.322], [1.708, 6.518, 6.466]]}}, "structure_relaxed_by_dft": {"cubic_cell_side_angstrom": 10.669, "positions_angstrom": {"Al": [[1.212, 8.444, 1.66], [9.612, 5.528, 8.143], [3.519, 0.259, 1.693], [1.547, 10.434, 4.165], [4.031, 8.545, 4.926], [5.811, 1.9, 8.083], [0.95, 1.406, 1.817], [3.45, 3.676, 6.755]], "Ga": [[5.098, 8.611, 1.721], [5.128, 5.386, 0.113], [9.286, 8.544, 3.648], [8.214, 7.094, 6.328], [4.712, 3.419, 2.498], [8.968, 0.282, 8.788]], "O": [[8.517, 7.109, 4.432], [7.035, 0.257, 5.194], [6.828, 2.881, 6.449], [5.869, 6.309, 9.367], [7.834, 9.585, 2.912], [6.39, 3.185, 9.176], [1.824, 4.32, 6.549], [1.353, 8.281, 10.602], [3.104, 4.489, 2.363], [5.258, 5.099, 3.611], [4.56, 6.736, 1.254], [9.954, 3.195, 5.421], [3.156, 6.175, 7.961], [0.677, 5.282, 0.12], [7.597, 6.638, 0.976], [1.85, 6.894, 2.388], [1.522, 3.089, 9.366], [7.181, 0.872, 1.205], [0.631, 3.074, 1.442], [10.12, 8.526, 1.989], [3.852, 9.555, 0.596], [8.629, 9.402, 10.042], [4.715, 8.023, 3.418], [4.97, 10.452, 2.701], [7.161, 0.538, 8.271], [1.031, 4.438, 4.013], [5.213, 8.507, 6.189], [9.429, 4.025, 8.865], [0.629, 6.079, 8.188], [6.355, 8.625, 8.414], [4.159, 2.028, 1.349], [6.569, 6.273, 6.378], [5.052, 1.041, 9.705], [1.468, 1.45, 3.515], [8.376, 1.746, 3.586], [10.23, 0.553, 1.511], [8.607, 6.908, 8.481], [9.316, 0.81, 6.88], [6.097, 4.125, 1.214], [9.833, 5.494, 2.577], [7.866, 4.549, 4.04], [5.656, 2.518, 3.791], [5.067, 0.495, 7.06], [3.064, 9.99, 5.091], [1.403, 8.541, 7.06], [10.623, 9.614, 4.542], [3.66, 4.366, 10.208], [3.769, 8.56, 8.627], [10.636, 10.091, 8.523], [9.091, 5.444, 6.476], [9.08, 1.64, 10.01], [1.187, 0.722, 5.961], [3.179, 6.978, 5.104], [3.17, 2.365, 5.562], [3.964, 2.6, 8.045], [2.081, 9.801, 2.552], [8.642, 3.654, 0.882], [6.311, 8.904, 0.35], [0.305, 6.815, 5.158], [4.653, 4.816, 6.416], [2.154, 0.925, 0.599], [8.533, 8.918, 6.569], [2.609, 0.344, 8.602]], "Sn": [[6.637, 0.773, 3.244], [5.048, 6.911, 7.593], [9.813, 5.263, 4.615], [6.216, 4.451, 5.265], [8.767, 10.073, 1.22], [3.289, 2.158, 10.033], [6.657, 9.863, 6.782], [3.718, 6.288, 3.099], [1.788, 9.198, 8.987], [7.5, 7.625, 9.918], [7.256, 2.471, 0.048], [3.144, 0.653, 6.684], [7.897, 5.066, 2.07], [5.027, 9.739, 9.635], [1.198, 2.761, 5.103], [8.362, 1.922, 5.534], [1.094, 4.976, 2.066], [10.464, 9.824, 6.537], [10.324, 3.251, 10.362], [2.002, 5.115, 9.313], [1.706, 6.498, 6.45]]}}, "run_times": ["melt and quench on the learned potential PET-MAD-S 1.6, 6 runs (98 to 103 atoms): 4,586 to 11,640 s each on 4 vCPUs (AMD EPYC, Intel Xeon).", "r²SCAN response to a field in our DFT code, 4 runs (98 to 103 atoms): 24 to 26 s each on one H100."]}